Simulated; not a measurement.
{"material": "amorphous Zr₆₅W₁₄Cu₁₂Si₉", "nominal_atomic_percent": {"Cu": 12.0, "Si": 9.0, "W": 14.0, "Zr": 65.0}, "how_its_cells_were_made": "The learned potential PET-MAD-S 1.6 cooled 6 melts of about 100 atoms (starting temperature 2500 to 2900 K) at 28 to 31 K/ps, with its pressure corrected to DFT's, to 45% of their starting temperature, and then to 300 K in a few ps. VASP, in r²SCAN at one k-point, without spin, then relaxed each glass's atoms and volume at 0 K. So fast a quench leaves more disorder than a real glass has, and the composition may really crystallise or unmix.", "cells": 6, "density": {"method": "The volume that VASP's r²SCAN gave after the learned potential's quench.", "known_error": "Against 31 measured amorphous metals it was 3% high on average, and its root-mean-square error in a change was 9%.", "g_per_cm3": 7.9}, "resistivity": {"method": "Calculated by the Kubo–Greenwood formula, in r²SCAN without spin, by our plane-wave PAW DFT code, at 500 eV on a shifted 3×3×3 mesh. The formula's delta function is broadened to a half-width of 0.1 eV at 1/e of its height. The cells' conductivities are averaged over the axes and then over the cells. The structure is VASP's relaxed one, with no thermal motion, so the temperature enters only by the Fermi function. Spin–orbit coupling, localisation beyond the cell, and a real sample's impurities, voids and surfaces are left out.", "known_error": "It narrowly missed our bar on 93 measured amorphous metals with under 40% of Mn, Fe and Co. It was about 10% low on average, and the root-mean-square error of the logarithm was 26% (32% among films), against 53% for one constant. By a split made afterwards, the 71 that are based on transition metals give 21% against 28%, with 83% of clearly different pairs in the right order, where our bar is 85%. All ten that measure over 300 µΩ cm came out at 0.4 to 0.7 of that. Only one of the 93 held nitrogen, and none was a boride or phosphide of an early transition metal.", "numerical_tests": "In tests on other cells, a 4×4×4 mesh moved seven resistivities by −2 to +7%. In PBEsol, 200 atoms moved three glasses' by about 1%, and raised a better conductor's by 19%. Our own sum on VASP's matrix elements agreed within 3% in three cells, in r²SCAN and PBEsol.", "cautions": ["Some of these results are doubtful; see the notes after them."], "at_300_k_microohm_cm": 172.0, "its_standard_error_over_the_cells": 3.0, "by_cell_microohm_cm": {"1": 160.0, "2": 170.0, "3": 184.0, "4": 176.0, "5": 174.0, "6": 172.0}, "at_other_broadenings_microohm_cm": {"0.05 eV": 181.0, "0.2 eV": 166.0, "0.4 eV": 158.0}, "notes_on_the_results": {"cautions": ["In cells 2, 3, 4, 5 and 6, the program found no broadening at which the conductivity is level at 300 K.", "Among the checked alloys that were calculated at 100 to 200 µΩ cm, one constant did as well as this method (22%), so a small difference from another such alloy may not be real."]}}, "thermal_conductivity": {"method": "The electrons' part is from the same Kubo–Greenwood sums, in r²SCAN without spin, by our plane-wave PAW DFT code. The vibrations' part is by the harmonic theory of Allen and Feldman, in r²SCAN without spin, by our plane-wave PAW DFT code. That relaxed the atoms of cells 1 and 2 again, and found the force constants by perturbation theory, at 500 eV and Γ with the levels smeared by 0.2 eV. They were interpolated to 4×4×4 wavevectors, and the theory's delta function was given a standard deviation of 0.47 meV. The structure is frozen at every temperature. Anharmonicity and the long free paths of sound waves are left out.", "known_error": "It failed our check on 17 totals from laboratories, with a root-mean-square error of the logarithm of 44%, against 42% for a guess from one resistivity for all. Without one paper's three Fe–Sn films, whose values are indirect, those are 27 and 39%. By a split made afterwards, the seven non-magnetic ones, all bulk glasses of Zr or Pd, give 9 and 15%, but are too few to judge by. The electrons' part has the resistivity's error. In five non-magnetic glasses the vibrations' part was 0.4 to 0.8 of what the measured total leaves after the Wiedemann–Franz law. Only room temperature was compared.", "cautions": ["Some of these results are doubtful; see the notes after them."], "total_at_300_k_w_per_m_k": 4.86, "electrons_part_at_300_k_w_per_m_k": 4.33, "their_lorenz_number_v2_per_k2": 2.48e-08, "vibrations_part_at_300_k_w_per_m_k": 0.54, "total_by_temperature_w_per_m_k": {"100 K": 1.85, "150 K": 2.63, "200 K": 3.38, "250 K": 4.12, "300 K": 4.86, "400 K": 6.35, "500 K": 7.87, "600 K": 9.41}, "notes_on_the_results": {"cautions": ["In cell 1, some interpolated modes away from Γ are imaginary, and are left out."]}}, "thermopower": {"method": "The same Kubo–Greenwood sums, in r²SCAN without spin, by our plane-wave PAW DFT code.", "known_error": "It isn't converged in the mesh or the broadening, and halving or doubling that flipped its sign in about a third of 270 alloys. In three papers' nine glasses, eight of them based on Ca or Ga, its sign was right, and its root-mean-square error was 4 µV/K, against 6 for guessing zero. It didn't follow their changes with composition.", "at_300_k_microvolt_per_k": 1.4, "its_standard_error_over_the_cells": 0.8, "at_other_broadenings_microvolt_per_k": {"0.05 eV": 1.2, "0.2 eV": 1.0}}, "density_of_states": {"method": "Our sums over the same levels, in r²SCAN without spin, by our plane-wave PAW DFT code, each broadened by exp(−x²/s²) with s = 0.15 eV, and counting both spins.", "known_error": "It wasn't checked against measurements. A measured Sommerfeld coefficient is larger than the bare one, by the electrons' coupling to vibrations and spins.", "at_the_fermi_level_per_ev_and_atom": 0.89, "bare_sommerfeld_coefficient_mj_per_k2_and_mole_of_atoms": 2.1, "by_depth_below_the_fermi_level_per_ev_and_atom": {"0.5 eV": 1.07, "1 eV": 1.13, "1.5 eV": 1.05, "2 eV": 0.93, "2.5 eV": 0.82, "3 eV": 0.91, "3.5 eV": 1.37, "4 eV": 1.21, "4.5 eV": 0.44, "5 eV": 0.21, "5.5 eV": 0.15, "6 eV": 0.11, "6.5 eV": 0.03, "7 eV": 0.0, "7.5 eV": 0.0, "8 eV": 0.09}}, "thermodynamics": {"method": "Our harmonic sums over the modes of cells 1 and 2, in r²SCAN without spin, by our plane-wave PAW DFT code, at constant volume and with no part for electrons or spins.", "known_error": "They weren't checked against measurements. They leave out anharmonicity, expansion, the glass transition and the configurational entropy.", "heat_capacity_j_per_g_k": {"100 K": 0.179, "150 K": 0.217, "200 K": 0.234, "250 K": 0.243, "300 K": 0.249, "400 K": 0.254, "500 K": 0.257, "600 K": 0.259}, "vibrational_entropy_at_300_k_j_per_k_and_mole_of_atoms": 36.9, "zero_point_energy_mev_per_atom": 28.0}, "run_times": ["r²SCAN ground state and Kubo–Greenwood sums in our DFT code, 6 runs (100 atoms): 311 to 377 s each on 16 vCPUs (AMD EPYC).", "r²SCAN relaxation, perturbation theory and Allen–Feldman sums in our DFT code, 2 runs (100 atoms): 3,352 to 3,550 s each on 16 vCPUs (AMD EPYC)."]}